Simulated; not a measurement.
{"formula": "CsW3Br3Cl4", "space_group": "P-31c", "property": "large polarons", "method": {"name": "r²SCAN+U+rVV10 (U = 3 eV on W), by Fröhlich's model and Feynman's solution of it, from the band masses, the Born charges and the vibrations at Γ, with the response to a field in r²SCAN+U (U = 3 eV on W)", "program": "dft", "known_error": "In our tests on six simple semiconductors and halides, the electrons' coupling lay within 20% of the value that follows from measurements in five (listed by Devreese, arXiv:cond-mat/0004497) and was half of it in CuCl (whose measured phonon we took from memory), and holes, edges of d or f bands and compounds of Pb, Bi or Po weren't tested."}, "notes": ["Spin–orbit coupling is left out. Where an edge is made of the levels of W or Br, other than s levels, it can change that carrier's mass severalfold, and the other values change with the mass.", "Masses are in electron masses, at the polar phonons' energy from each band edge, and α is the Fröhlich coupling. The model leaves out short-range forces, which can trap a carrier whatever its α.", "Here k is in the reciprocal vectors of the cell that is given.", "The remaining notes are on the crystal's structure and ground state.", "A U works against bonds between atoms of Mo or W, and favours moments in their place. There are such bonds in this crystal, whose energy above the hull may therefore be much too high, unless the competing phases have them too.", "In our tests on five chlorides and bromides, the gap in r²SCAN with a U was up to 1.5 eV too narrow.", "With spin–orbit coupling a gap in r²SCAN+U+rVV10 is usually too narrow, so it needn't be nearer the real one than the gap without."], "caution": "Some of these results are doubtful; see the notes after them.", "values": {"electron_frohlich_coupling": null, "electron_polaron_binding_meV": null, "electron_polaron_mass_m_e": null, "hole_frohlich_coupling": null, "hole_polaron_binding_meV": null, "hole_polaron_mass_m_e": null, "mean_longitudinal_polar_phonon_meV": null}, "structure": {"cell": {"a": 10.037, "c": 14.723}, "sites": [["Cs", "2b", 0, 0, 0], ["Cs", "2c", "1/3", "2/3", 0.25], ["W", "12i", 0.1824, 0.517, 0.6778], ["Br", "12i", 0.0426, 0.3522, 0.0836], ["Cl", "4f", "1/3", "2/3", 0.5421], ["Cl", "12i", 0.0454, 0.3734, 0.8212]], "relaxed_in": "r²SCAN+U+rVV10 (U = 3 eV on W)", "starting_structure": "a measured one from the Crystallography Open Database"}, "ground_state": {"method": "r²SCAN+U+rVV10", "program": "dft", "energy_above_hull_meV_per_atom": 239, "magnetic_order": "none"}, "notes_on_the_results": {"notes": ["A polar vibration is so soft that the coupling depends on small errors in the forces. The lowest polar one lies at 9 cm⁻¹, and its kinetic energy is 59% Cs, 23% Br and 11% W. Adding (2.5 meV)² to the square of each vibration's energy changes the coupling by more than our limit of 8%.", "ε∞ is 3.77 and ε₀ is too large to be sure of, and 1/ε∞ − 1/ε₀, as a mean over directions, is 0.129. The longitudinal polar modes that screen most lie between 1 and 33 meV. One mean stands for them only roughly. Of all this, only ε∞ counts as a value.", "Electrons, at Γ: the conductivity mass is 3.4, and α uses ⟨√m⟩² = 4.0. Summed over the polar modes, α is 16.79, and with a mean phonon of 5 meV the length √(ħ/2mω) is 13.6 Å. The polaron is bound by 169 meV, and its mass is 13000. With the band's anisotropy, the coupling is taken to add to the polaron's mass as α = 21.41 would in a round band. By direction and band, the masses run from about 1.9 to 19 or more, so one mass stands for them only roughly. The polaron's binding and mass are unsure, since so strongly coupled a carrier may well trap itself and hop, which a large polaron's model doesn't describe. None of these numbers for the electrons counts as a value, since they rest on that soft vibration.", "Holes, at a point near k = (0.62, −0.31, 0.39): the conductivity mass is 13, and α uses ⟨√m⟩² = 5.7. Summed over the polar modes, α is 16.65, and with a mean phonon of 6 meV the length √(ħ/2mω) is 10.6 Å. The polaron is bound by 193 meV, and its mass is 75000. With the band's anisotropy, the coupling is taken to add to the polaron's mass as α = 23.63 would in a round band. The polaron's binding and mass are unsure, since so strongly coupled a carrier may well trap itself and hop, which a large polaron's model doesn't describe. None of these numbers for the holes counts as a value, since they rest on that soft vibration.", "The lowest vibration at Γ, at 9 cm⁻¹, is too near zero to tell whether the crystal would distort.", "The remaining notes are on the crystal's structure and ground state.", "The crystal's relaxation began in space group P31c with 44 atoms in the primitive cell, and ended within 0.03 Å of the higher symmetry of space group P-31c.", "The lowest calculated mixture of competing phases rests on the fitted energy of W, with which that metal's compounds are usually off by 0.1 eV for each of its atoms, and seldom by over 0.3. Alloys and other metal-rich compounds of W are left out in r²SCAN+U+rVV10, and one of them might lower the mixture.", "The ground state's band edges weren't searched for again with spin–orbit coupling, so its gap with that may be too wide."]}, "run_times": {"this_property": ["r²SCAN+U+rVV10 finite-difference Γ-point phonons with their ground state (44 atoms, 12 k-points): 17 min on 16 vCPUs (Intel Xeon).", "r²SCAN+U DFPT permittivity and Born charges with their ground state (44 atoms, 12 k-points, further k-points of its own for the field's response): 65 s on 16 vCPUs (AMD EPYC).", "r²SCAN+U+rVV10 single point with band energies, 3 runs (44 atoms, 48 k-points): from 46 s (bands at 1 k-point) to 7.9 min (bands at 197 k-points) on 16 vCPUs (Intel Xeon), summing to 11 min.", "Together these used 7.8 vCPU-hours."]}}